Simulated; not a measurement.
{"formula": "K6TcP4", "space_group": "P6_3mc", "property": "magnetic ground state among collinear orders", "method": {"name": "r²SCAN+rVV10", "program": "dft", "known_error": "On metals with no moment on V to Ni or in an f shell in our tests, it told rightly whether a magnet has a net moment or is an antiferromagnet in 4 of 7, gave moments to 7 of 18 that have no magnetic order, and made weak magnets' moments several times too large. Its competing phases and elements may have used any of our builds. Put on one zero, their energies agreed within 0.13 meV per atom in nine of ten, but about one magnetic run in fifty ended in another state."}, "notes": ["The moments are spins alone, and a site's is that within a sphere whose radius is about 0.4 of its atom's shortest bond.", "The polarisation is averaged over about 0.1 eV.", "r²SCAN+rVV10 can give a metal moments that are too large, or that the real one lacks, and can choose the wrong order."], "caution": "Some of these results are doubtful; see the notes after them.", "values": {"magnetic_order": "ferromagnetic", "kind_of_order_is_decided_in_this_method": true, "net_moment_μB_per_formula_unit": 1.0, "magnetisation_T": 0.034, "site_moments_μB": {"Tc": 0.47}, "spin_polarisation_at_fermi_level_percent": 98, "whole_band_gap_of_the_insulating_spin_eV": 0.96, "list_of_orders": [{"order": "parallel spins", "energy_meV_per_magnetic_atom": 0}, {"order": "spins opposed in all of the Tc–Tc pairs at 6.97 Å", "energy_meV_per_magnetic_atom": 11.6}, {"order": "spins opposed in 1/3 of the Tc–Tc pairs at 6.97 Å", "energy_meV_per_magnetic_atom": 11.6}, {"order": "spins opposed in 2/3 of the Tc–Tc pairs at 6.97 Å", "energy_meV_per_magnetic_atom": 12.3}]}, "structure": {"cell": {"a": 9.973, "c": 7.84}, "sites": [["K", "6c", 0.1442, 0.8558, 0], ["K", "6c", 0.4685, 0.5315, 0.315], ["Tc", "2b", "1/3", "2/3", 0.7064], ["P", "2b", "1/3", "2/3", 0.9959], ["P", "6c", 0.2084, 0.7916, 0.614]], "relaxed_in": "r²SCAN+rVV10", "starting_structure": "a calculated one from the Alexandria database"}, "ground_state": {"method": "r²SCAN+rVV10", "program": "dft", "energy_above_hull_meV_per_atom": 0}, "notes_on_the_results": {"notes": ["By their coarse meshes of k-points, the list's energies can be several meV off.", "This is the lowest state found from six collinear starts. The list's distances and energies, per Tc, are from rougher runs with fewer k-points, on the structure relaxed from parallel spins. With the full k-points, and relaxed only where that promised a gain, the best other state lies 11.5 meV per Tc higher. The list leaves out further states, from +29 up.", "The ground state's Fermi level lies about 0.3 eV above a gap of about 0.5 eV, with 2 electrons between them for every 22 atoms. It is a half-metal, with its gap in the minority spin."]}}